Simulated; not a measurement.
{"stack_from_the_bottom_up": "Ir(111) | Ru2Al3(110)", "subject": "The electrical resistance and the adhesion of a clean, sharp join of two conductors, as at the floor of a via in a chip's wiring.", "series": ["Sharp joins with Ir(111) (what changes is the other conductor, and with it the match of the lattices)", "Sharp joins with Ru2Al3(110) (what changes is the other conductor, and with it the match of the lattices)"], "method": {"structure": "Plane-wave PAW r²SCAN in our DFT code, at 0 K, with a smooth cutoff centred on 570 eV and no spin–orbit coupling. The slab has 150 atoms and 95 Å², with vacuum beyond it and a dipole correction. Its crystals share one plane lattice, at which each bulk was relaxed along the normal. Each lead's outer planes keep that bulk's spacing, and the upper ones move as one block. The rest was relaxed with 8 k-points in the plane and 0.2 eV of Gaussian smearing, without spin.", "search": "The learned potentials PET-MAD-XS and PET-MAD proposed forms, in 360 relaxations and short anneals. Those varied each crystal's translation and twin, and the number of each lead's atoms at its face (by whole formula units), which come from or go to its bulk. 2 of 2 independent searches ended within 0.01 J/m² of PET-MAD's lowest. r²SCAN relaxed 5 forms, and the lowest that kept both leads' crystals whole is given. The faces, their terminations and orientation, and the repeat were chosen, and not searched. The interfaces were kept sharp, so mixing and reaction weren't tried.", "resistance": "Landauer transmission at zero bias between two semi-infinite perfect crystals, from plane-wave PAW DFT in our DFT code, in r²SCAN, PBEsol, LAK (the meta-GGA of Lebeda, Aschebrock and Kümmel) and PBEsol+SOC (with spin–orbit coupling), all on one structure. The junction's potential comes from a slab of 300 atoms, with about 15 Å or more of each crystal, k-points that span 38 Å or more, a Gaussian smearing of 0.1 eV and no search for lower electronic states. Each crystal's potential comes from a bulk run of its own. The plane waves fade out smoothly around 570 eV in r²SCAN, 360 eV in PBEsol, 570 eV in LAK and 360 eV in PBEsol+SOC. The conductance per area, G, is averaged over the electrons' energies at 300 K, with the atoms at rest, and is summed over 52 inequivalent k-points in r²SCAN, on a fixed mesh of 10×10. With G₁ and G₂ the perfect crystals' ballistic conductances, the specific resistance is 1/G − (1/G₁ + 1/G₂)/2, a formula that takes the arriving electrons' directions to be randomised. 1 fΩ m² is 10⁻¹⁵ Ω m².", "adhesion": "The work of adhesion parts two materials. A bare lead is left with a perfect, pure face, for which any atoms come from or go to its bulk. Each half keeps the stack's plane lattice, and was shaken and relaxed by r²SCAN, with no search for reconstructions. The energies are single points with 18 k-points and 0.15 eV of smearing, extrapolated to none, each with a search for lower electronic states, which tries other magnetic orders in r²SCAN only. PBEsol and RPBE use r²SCAN's structures, scaled evenly to their own mean volume of the two leads."}, "checks_and_errors": {"resistance": "This method missed its lab check. On sharp joins of 27 pairs of elemental metals, the main method differed from the resistances measured in cold, mostly sputtered multilayers by a factor of 1.8 on average, with 16 too high, and several off by over threefold. A magnet counted by a quarter of the sum of its two spins' resistances. Without the 4 pairs that mix most in those samples the mean factor was 1.6. Where two pairs' measurements differ by over 75%, it ordered them rightly 83% of the time. Through a layer of h-BN it was many orders of magnitude under the one measurement, whose transferred sheet may not have been in clean contact. We found no usable measurement for a conducting liner, a residue or a compound's join. As a second code, SIESTA with TBtrans repeated 88 of our smaller junctions in PBEsol, on the same structures and by the same formula. Of those, 53 had a liner or residue, and 81 were drawn at random. It gave no result on 2 more. It hadn't finished 2 more. Our DFT code's whole resistance differed from SIESTA's by a median 1.9%, and by at most 17%.", "adhesion": "Works of adhesion missed our lab check, on 12 similar pairs, nearly all with Cu. Clean cells at 0 K differed from the measurements, most of which were made hot, by 99% of their size on average (10 too high).", "our_tests_of_these_stacks": "In 12 stacks, longer leads with refined k-points moved the resistance by under 4%, but by 9% through graphene. In eight, denser k-points moved the work by under 1%. Relaxing 4 Å more of each lead moved the work by up to 3%, and the resistance by up to 4% in six joins and by 5, 9 and 21% through three crystalline films. In 12 joins drawn at random, a search of twice the effort from another seed found a form over 0.01 J/m² lower once, by 0.02 J/m². Another orientation can change both values far more. ", "limits": "A real join is often rough, mixed or contaminated. A small repeat has no widely spaced misfit dislocations, and fixes the crystals' orientation and strain."}, "layers_in_r²SCAN": {"lower Ir": {"crystal": "fcc", "surface_cells": 15, "principal_strains_in_the_plane_percent": [0.6, -2.0], "strain_along_the_normal_percent": 0.4}, "upper Ru2Al3": {"crystal": "Os2Al3 type", "surface_cells": 3, "principal_strains_in_the_plane_percent": [2.1, -0.6], "strain_along_the_normal_percent": -0.3, "least_angle_between_its_closest_rows_and_those_of_the_crystal_below_deg": 25}, "atoms_added_to_the_lower_and_the_upper_lead's_perfect_face": [0, 0]}, "resistance": {"by_method": {"r²SCAN": {"specific_resistance_fOhm_m2": 2.1, "conductance_per_fOhm_m2": 0.2998, "perfect_crystal's_ballistic_conductance_per_fOhm_m2": {"lower Ir": 1.91, "upper Ru2Al3": 0.512}, "percent_of_channels_reflected": {"lower Ir": 84.3, "upper Ru2Al3": 41.5}, "percent_that_must_reflect_for_want_of_a_channel_at_the_same_wavevector_of_this_cell": {"lower Ir": 73.0, "upper Ru2Al3": 0.0}, "change_in_the_resistance_on_every_other_k_point_percent": 1.1}, "PBEsol": {"specific_resistance_fOhm_m2": 1.98, "conductance_per_fOhm_m2": 0.3122, "perfect_crystal's_ballistic_conductance_per_fOhm_m2": {"lower Ir": 1.93, "upper Ru2Al3": 0.518}, "percent_of_channels_reflected": {"lower Ir": 83.9, "upper Ru2Al3": 39.7}, "percent_that_must_reflect_for_want_of_a_channel_at_the_same_wavevector_of_this_cell": {"lower Ir": 73.0, "upper Ru2Al3": 0.0}, "change_in_the_resistance_on_every_other_k_point_percent": 1.4}, "LAK": {"specific_resistance_fOhm_m2": 2.28, "conductance_per_fOhm_m2": 0.2833, "perfect_crystal's_ballistic_conductance_per_fOhm_m2": {"lower Ir": 1.88, "upper Ru2Al3": 0.51}, "percent_of_channels_reflected": {"lower Ir": 84.9, "upper Ru2Al3": 44.5}, "percent_that_must_reflect_for_want_of_a_channel_at_the_same_wavevector_of_this_cell": {"lower Ir": 73.0, "upper Ru2Al3": 0.0}, "change_in_the_resistance_on_every_other_k_point_percent": 1.3}, "PBEsol+SOC": {"specific_resistance_fOhm_m2": 2.01, "conductance_per_fOhm_m2": 0.3065, "perfect_crystal's_ballistic_conductance_per_fOhm_m2": {"lower Ir": 1.84, "upper Ru2Al3": 0.509}, "percent_of_channels_reflected": {"lower Ir": 83.3, "upper Ru2Al3": 39.8}, "percent_that_must_reflect_for_want_of_a_channel_at_the_same_wavevector_of_this_cell": {"lower Ir": 72.0, "upper Ru2Al3": 0.0}, "change_in_the_resistance_on_every_other_k_point_percent": 1.1}}, "range_across_methods_as_percent_of_their_mean": 14.6, "what_it_adds_to_a_via_of_10_by_10_nm_in_r²SCAN_ohm": 21.0, "specific_resistance_if_the_join_scattered_every_electron_at_random_from_r²SCAN's_leads_fOhm_m2": 1.24}, "adhesion": {"lower Ir | upper Ru2Al3": {"work_of_adhesion_J_m2": {"r²SCAN": 4.09, "PBEsol": 4.33, "RPBE": 3.41}, "work_functions_of_the_parted_faces_in_r²SCAN_eV": {"lower half": 5.57, "upper half": 4.6}}}, "the_last_work_in_two_codes_by_r²SCAN_on_the_relaxation's_k_points_J_m2": {"VASP": 4.12, "our DFT code": 4.1}, "other_low_forms": [{"r²SCAN_energy_over_the_given_form_J_m2": 0.016, "r²SCAN_specific_resistance_fOhm_m2": 2.22}], "with_copper_for_comparison": {"Cu(111) | Ir(111)": {"specific_resistance_fOhm_m2": {"r²SCAN": 0.486, "PBEsol": 0.488, "LAK": 0.503, "PBEsol+SOC": 0.496}, "work_of_adhesion_J_m2": {"r²SCAN": 3.39, "PBEsol": 3.57, "RPBE": 2.62}}, "Cu(111) | Ru2Al3(110)": {"specific_resistance_fOhm_m2": {"r²SCAN": 1.68, "PBEsol": 1.63, "LAK": 1.74}, "work_of_adhesion_J_m2": {"r²SCAN": 3.0, "PBEsol": 3.17, "RPBE": 2.32}}}, "bonds_and_charges_in_r²SCAN": {"lower Ir | upper Ru2Al3": {"spacing_of_the_two_first_layers_A": 2.3, "their_ranges_of_heights_A": [0.19, 0.33], "pairs_of_the_two_materials": {"Ir-Al": {"shortest_A": 2.43, "within_3.14_A": {"per_nm2": 18.0, "mean_A": 2.67}}, "Ir-Ru": {"shortest_A": 2.55, "within_3.43_A": {"per_nm2": 19.0, "mean_A": 2.78}}}, "atoms_at_the_interface": {"lower Ir": {"Ir": {"atoms": 15, "mean_bader_charge_e": -0.4}}, "upper Ru2Al3": {"Al": {"atoms": 9, "mean_bader_charge_e": 1.98}, "Ru": {"atoms": 6, "mean_bader_charge_e": -1.9}}}}, "the leads' deeper relaxed planes": {"lower Ir": {"Ir": {"atoms": 30, "mean_bader_charge_e": 0.01}}, "upper Ru2Al3": {"Al": {"atoms": 18, "mean_bader_charge_e": 1.96}, "Ru": {"atoms": 12, "mean_bader_charge_e": -2.99}}}, "net_bader_charge_e_per_nm2": {"lower Ir": -6.2, "upper Ru2Al3": 6.2}}, "structure": {"about": "The relaxed slab. Its first 30 atoms and its next 30 are perfect crystal, which the lower and the upper lead continue.", "cell_A": [[9.7396, 0.0, 0.0], [0.6233, 9.7163, 0.0], [0.0, 0.0, 33.0]], "atoms_A": [["Ir", 8.425, 6.074, 8.728], ["Ir", 9.241, 8.665, 8.728], ["Ir", 9.433, 1.54, 8.728], ["Ir", 0.509, 4.131, 8.728], ["Ir", 1.324, 6.722, 8.728], ["Ir", 2.14, 9.313, 8.728], ["Ir", 2.332, 2.187, 8.728], ["Ir", 3.148, 4.778, 8.728], ["Ir", 3.963, 7.369, 8.728], ["Ir", 4.155, 0.244, 8.728], ["Ir", 4.971, 2.835, 8.728], ["Ir", 5.786, 5.426, 8.728], ["Ir", 6.602, 8.017, 8.728], ["Ir", 6.794, 0.892, 8.728], ["Ir", 7.61, 3.483, 8.728], ["Ir", 8.096, 7.592, 6.5], ["Ir", 8.289, 0.467, 6.5], ["Ir", 9.104, 3.058, 6.5], ["Ir", 9.92, 5.649, 6.5], ["Ir", 0.996, 8.24, 6.5], ["Ir", 1.188, 1.115, 6.5], ["Ir", 2.003, 3.706, 6.5], ["Ir", 2.819, 6.297, 6.5], ["Ir", 3.634, 8.888, 6.5], ["Ir", 3.827, 1.762, 6.5], ["Ir", 4.642, 4.353, 6.5], ["Ir", 5.458, 6.945, 6.5], ["Ir", 6.273, 9.536, 6.5], ["Ir", 6.465, 2.41, 6.5], ["Ir", 7.281, 5.001, 6.5], ["Al", 6.329, 8.369, 24.196], ["Al", 9.368, 5.13, 24.196], ["Al", 2.667, 1.891, 24.196], ["Al", 7.72, 0.54, 24.196], ["Al", 1.642, 7.018, 24.196], ["Al", 4.681, 3.779, 24.196], ["Al", 0.654, 0.003, 24.196], ["Al", 4.316, 6.481, 24.196], ["Al", 7.355, 3.242, 24.196], ["Ru", 9.787, 2.479, 24.196], ["Ru", 3.71, 8.956, 24.196], ["Ru", 6.748, 5.717, 24.196], ["Ru", 8.949, 7.781, 24.196], ["Ru", 2.248, 4.542, 24.196], ["Ru", 5.287, 1.304, 24.196], ["Al", 7.849, 6.749, 26.365], ["Al", 1.148, 3.51, 26.365], ["Al", 4.187, 0.272, 26.365], ["Al", 9.862, 8.637, 26.365], ["Al", 3.161, 5.398, 26.365], ["Al", 6.2, 2.16, 26.365], ["Al", 2.797, 8.1, 26.365], ["Al", 5.835, 4.861, 26.365], ["Al", 8.874, 1.623, 26.365], ["Ru", 1.567, 0.859, 26.365], ["Ru", 5.229, 7.337, 26.365], ["Ru", 8.268, 4.098, 26.365], ["Ru", 0.729, 6.162, 26.365], ["Ru", 3.768, 2.923, 26.365], ["Ru", 7.43, 9.4, 26.365], ["Ir", 9.474, 1.512, 15.385], ["Ir", 0.451, 4.135, 15.532], ["Ir", 1.327, 6.725, 15.345], ["Ir", 2.091, 9.276, 15.36], ["Ir", 2.31, 2.18, 15.431], ["Ir", 3.132, 4.693, 15.379], ["Ir", 3.923, 7.326, 15.36], ["Ir", 4.121, 0.214, 15.384], ["Ir", 4.962, 2.825, 15.355], ["Ir", 5.76, 5.47, 15.387], ["Ir", 6.59, 7.996, 15.431], ["Ir", 6.782, 0.885, 15.355], ["Ir", 7.564, 3.443, 15.371], ["Ir", 8.426, 6.019, 15.532], ["Ir", 9.151, 8.658, 15.379], ["Ir", 9.081, 3.039, 13.197], ["Ir", 9.908, 5.637, 13.17], ["Ir", 0.958, 8.213, 13.166], ["Ir", 1.18, 1.095, 13.119], ["Ir", 1.959, 3.675, 13.177], ["Ir", 2.789, 6.26, 13.166], ["Ir", 3.601, 8.856, 13.181], ["Ir", 3.801, 1.744, 13.181], ["Ir", 4.634, 4.347, 13.168], ["Ir", 5.439, 6.937, 13.12], ["Ir", 6.253, 9.511, 13.182], ["Ir", 6.442, 2.388, 13.141], ["Ir", 7.26, 4.979, 13.197], ["Ir", 8.062, 7.55, 13.178], ["Ir", 8.282, 0.459, 13.167], ["Ir", 8.754, 4.556, 10.95], ["Ir", 9.562, 7.141, 10.935], ["Ir", 0.014, 0.018, 10.925], ["Ir", 0.833, 2.613, 10.942], ["Ir", 1.647, 5.196, 10.935], ["Ir", 2.466, 7.792, 10.928], ["Ir", 2.665, 0.668, 10.934], ["Ir", 3.475, 3.259, 10.937], ["Ir", 4.288, 5.844, 10.926], ["Ir", 5.105, 8.447, 10.935], ["Ir", 5.289, 1.308, 10.935], ["Ir", 6.116, 3.91, 10.932], ["Ir", 6.931, 6.495, 10.942], ["Ir", 7.745, 9.089, 10.937], ["Ir", 7.94, 1.966, 10.931], ["Al", 1.202, 3.458, 17.812], ["Al", 4.2, 0.281, 17.876], ["Al", 7.799, 6.807, 17.813], ["Al", 3.158, 5.509, 17.689], ["Al", 6.176, 2.138, 17.541], ["Al", 9.972, 8.625, 17.687], ["Al", 5.844, 4.764, 17.714], ["Al", 8.778, 1.636, 17.714], ["Al", 2.831, 8.133, 17.551], ["Ru", 5.257, 7.323, 17.669], ["Ru", 8.367, 4.192, 17.711], ["Ru", 1.558, 0.89, 17.668], ["Ru", 3.722, 2.954, 17.668], ["Ru", 7.459, 9.354, 17.668], ["Ru", 0.623, 6.062, 17.704], ["Al", 2.669, 1.891, 19.895], ["Al", 6.329, 8.37, 19.894], ["Al", 9.367, 5.13, 19.955], ["Al", 4.673, 3.79, 19.877], ["Al", 7.73, 0.532, 19.877], ["Al", 1.655, 7.03, 19.808], ["Al", 7.341, 3.229, 19.816], ["Al", 0.645, 0.006, 19.876], ["Al", 4.318, 6.472, 19.878], ["Ru", 6.734, 5.702, 19.865], ["Ru", 9.77, 2.466, 19.864], ["Ru", 3.683, 8.932, 19.83], ["Ru", 5.32, 1.334, 19.83], ["Ru", 8.975, 7.792, 19.863], ["Ru", 2.261, 4.567, 19.863], ["Al", 4.187, 0.272, 22.017], ["Al", 7.852, 6.749, 22.032], ["Al", 1.147, 3.514, 22.032], ["Al", 6.208, 2.167, 22.035], ["Al", 9.863, 8.64, 22.044], ["Al", 3.164, 5.399, 22.044], ["Al", 8.875, 1.62, 22.044], ["Al", 2.79, 8.094, 22.033], ["Al", 5.832, 4.863, 22.044], ["Ru", 8.257, 4.088, 22.033], ["Ru", 1.569, 0.856, 22.031], ["Ru", 5.226, 7.34, 22.031], ["Ru", 7.43, 9.406, 22.032], ["Ru", 0.741, 6.173, 22.035], ["Ru", 3.773, 2.922, 22.032]]}, "run_times": ["r²SCAN relaxation of a bulk crystal, in our DFT code (1 atoms): 6 s on 8 vCPUs (AMD EPYC).", "r²SCAN relaxation of a bulk crystal, in our DFT code (5 atoms): 85 s on 16 vCPUs (Intel Xeon).", "r²SCAN relaxation of the bulk crystals on their common plane lattice, in our DFT code (5 atoms): 75 s on 16 vCPUs (AMD EPYC).", "search for the stack's forms with the learned potentials PET-MAD-XS and PET-MAD, 2 runs (150 atoms): 598 to 817 s each on 16 vCPUs (AMD EPYC, Intel Xeon).", "r²SCAN relaxation of the stack, in our DFT code, 5 runs (149 to 150 atoms): 354 to 1,036 s each on 32 vCPUs (AMD EPYC, AMD EPYC 9755, Intel Xeon).", "r²SCAN single point of a strained bulk crystal, in our DFT code (1 atoms): 63 s on 16 vCPUs (AMD EPYC).", "r²SCAN single point, in our DFT code, 2 runs (150 atoms): 1,882 to 2,100 s each on 32 vCPUs (AMD EPYC, Intel Xeon).", "r²SCAN relaxation of one of the parted halves, in our DFT code, 2 runs (75 atoms): 164 to 215 s each on 16 vCPUs (AMD EPYC, Intel Xeon).", "r²SCAN single point, in our DFT code, in which at least one calculation stopped for want of memory: 524 s on 16 vCPUs (AMD EPYC).", "r²SCAN single point, in our DFT code (75 atoms): 53 s on one H100.", "PBEsol relaxation of a bulk crystal, in our DFT code (1 atoms): 5 s on 8 vCPUs (AMD EPYC).", "PBEsol relaxation of a bulk crystal, in our DFT code (5 atoms): 36 s on 16 vCPUs (AMD EPYC).", "PBEsol single point, in our DFT code, in which at least one calculation stopped for want of memory: 1,168 s on 16 vCPUs (AMD EPYC).", "PBEsol single point, in our DFT code, 2 runs (75 to 150 atoms): 31 to 56 s each on one H100.", "RPBE relaxation of a bulk crystal, in our DFT code (1 atoms): 5 s on 8 vCPUs (AMD EPYC).", "RPBE relaxation of a bulk crystal, in our DFT code (5 atoms): 62 s on 16 vCPUs (Intel Xeon).", "RPBE single point, in our DFT code, 2 runs (75 atoms): 674 to 1,271 s each on 16 vCPUs (Intel Xeon, Intel Xeon 6975P-C).", "r²SCAN single point, in our DFT code (75 atoms): 636 s on 16 vCPUs (AMD EPYC).", "PBEsol single point, in our DFT code (75 atoms): 441 s on 16 vCPUs (AMD EPYC).", "RPBE single point, in our DFT code (150 atoms): 54 s on one H100.", "r²SCAN transmission in our DFT code, 2 runs (300 atoms): 183 to 187 s each on one H100.", "PBEsol transmission in our DFT code (300 atoms): 115 s on one H100.", "LAK transmission in our DFT code (300 atoms): 185 s on one H100.", "PBEsol+SOC transmission in our DFT code (300 atoms): 840 s on one H100."]}